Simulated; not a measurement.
{"formula": "SrSnN2", "space_group": "I-42d", "property": "piezoelectric response", "method": {"name": "r²SCAN, from the Berry phases and stresses of strained cells, the Born charges and the vibrations at Γ, at 0 K", "program": "dft", "known_error": "In our tests of r²SCAN on three crystals like wurtzite, d₃₃ was 2 to 20% from the measured one, and a soft crystal's coefficients, or those whose electrons' and atoms' parts largely cancel, can be much further off."}, "notes": ["The coefficients are the independent ones of one domain, in Voigt's notation, with x along a and y in the plane of a and b. e is for a held strain, and d for a free crystal. Both change sign in the inverted crystal.", "The values leave out spin–orbit coupling.", "The remaining notes are on the crystal's structure and ground state.", "The gap in r²SCAN is typically 20 to 30% too narrow, by our tests."], "values": {"largest_longitudinal_e_C_per_m2": null, "largest_longitudinal_d_pC_per_N": null, "largest_shear_d_pC_per_N": null, "size_of_hydrostatic_d_pC_per_N": null, "largest_longitudinal_g_mV_m_per_N": null, "largest_thickness_coupling_k2_percent": null, "largest_shear_thickness_coupling_k2_percent": null, "largest_clamped_film_e31f_C_per_m2": null, "largest_harvesting_figure_GPa": null, "e_C_per_m2": null, "d_pC_per_N": null}, "structure": {"cell": {"a": 5.926, "c": 7.742}, "sites": [["Sr", "4a", 0, 0, 0], ["Sn", "4b", 0, 0, 0.5], ["N", "8d", 0.3167, 0.25, 0.125]], "relaxed_in": "r²SCAN", "starting_structure": "a calculated one from the Alexandria database"}, "ground_state": {"method": "r²SCAN", "program": "dft", "energy_above_hull_meV_per_atom": 0, "magnetic_order": "none"}, "notes_on_the_results": {"notes": ["No reliable coefficients were found. With the atoms free, the lowest eigenvalue of the elastic constants, which counts a shear's constant twice, is −9.6 GPa, and still −3.9 GPa with the vibrations and strains stiffened by their likely error, so in this method the structure is mechanically unstable. The lowest eigenvalue belongs to the strain ε₆, with x along a and y in the plane of a and b. What the strained cells gave in r²SCAN follows. Those numbers are for a cell that is held in this shape, and don't count as results. Elastic constants, with the atoms free and no field: C₁₁ = 229, C₁₂ = 64.8, C₁₃ = 70.6, C₃₃ = 79.0, C₄₄ = 53.1 and C₆₆ = −4.8 GPa. Piezoelectric stress coefficients, with x along a and y in the plane of a and b: e₁₄ = 0.64 and e₃₆ = 2.83 C/m²."]}, "run_times": {"this_property": ["r²SCAN DFPT Γ-point phonons, permittivity and Born charges with their ground state (8 atoms, 5×5×5 k-mesh, further k-points of its own for the field's response): 35 s on 16 vCPUs (Intel Xeon).", "r²SCAN single point with Berry-phase polarisation, 5 runs (8 atoms, 6×6×6 k-mesh): 15 to 35 s each on 4 vCPUs (Intel Xeon), summing to 2.0 min.", "Together these used 18 vCPU-minutes."]}}